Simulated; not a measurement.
{"formula": "Pd15CuZn4", "space_group": "P4/mmm", "property": "relaxed structure and formation energy", "method": {"name": "r²SCAN", "program": "dft", "known_error": "On alloys and other crystals with few anions or none in our tests, it missed measured formation enthalpies by 0.05 eV per atom and volumes by 1.5% on average. Its competing phases and elements may have used any of our builds. Put on one zero, their energies agreed within 0.13 meV per atom in nine of ten, but about one magnetic run in fifty ended in another state."}, "notes": ["A learned potential took the relaxation's first steps, and DFT finished it. No distortion of lower symmetry was looked for, except any that an order of spins or orbitals brings, so the crystal may be unstable against one.", "The hull is built from a list of measured and predicted phases of these elements, in the same method. Most of those were relaxed by a learned potential and then loosely by DFT, which in a few left the potential's cell as it was.", "In our tests the cohesive energies of 22 transition metals missed by 0.4 eV per atom on average, and a compound carries its elements' errors in proportion.", "The states at the Fermi level are averaged over about 0.1 eV.", "A label such as Pd1 counts that element's sites, in the structure's order.", "The formation energy is relative to fcc Pd (ferromagnetic in r²SCAN, unlike the real metal; the moments lower that metal by about 10 meV per Pd atom), fcc Cu and hcp Zn.", "Our list of phases has no other structure of this formula, so none was compared."], "structure": {"cell": {"a": 3.863, "c": 19.344}, "sites": [["Pd", "1a", 0, 0, 0], ["Pd", "2e", 0, 0.5, 0.5], ["Pd", "2g", 0, 0, 0.1983], ["Pd", "2g", 0, 0, 0.3993], ["Pd", "4i", 0, 0.5, 0.0986], ["Pd", "4i", 0, 0.5, 0.2989], ["Cu", "1c", 0.5, 0.5, 0], ["Zn", "2h", 0.5, 0.5, 0.199], ["Zn", "2h", 0.5, 0.5, 0.3996]], "relaxed_in": "r²SCAN", "before_relaxation": {"source": "a calculated one from the Alexandria database", "space_group": "P4/mmm", "cell": {"a": 3.914, "c": 19.577}, "sites": [["Pd", "1a", 0, 0, 0], ["Pd", "2e", 0, 0.5, 0.5], ["Pd", "2g", 0, 0, 0.1983], ["Pd", "2g", 0, 0, 0.3994], ["Pd", "4i", 0, 0.5, 0.0987], ["Pd", "4i", 0, 0.5, 0.2991], ["Cu", "1c", 0.5, 0.5, 0], ["Zn", "2h", 0.5, 0.5, 0.1996], ["Zn", "2h", 0.5, 0.5, 0.3997]]}}, "values": {"formation_energy_eV_per_atom": -0.268, "energy_above_hull_meV_per_atom": 37, "cohesive_energy_eV_per_atom": 3.83, "band_gap_eV": 0.0, "states_at_fermi_level_per_eV_per_atom": 1.02, "unenhanced_sommerfeld_coefficient_mJ_per_K2_per_mol_of_atoms": 2.4, "density_g_per_cm3": 11.05, "volume_Å3_per_atom": 14.44, "magnetic_order": "none", "dimensions_of_bonding": 3, "is_polar": false, "nearest_neighbours_Å": {"Pd–Cu": 2.71, "Pd–Pd": 2.71, "Pd–Zn": 2.73}, "neighbours": {"Pd1": "8 Pd at 2.71 Å and 4 Cu at 2.73 Å [cuboctahedron]", "Pd2, Pd3, Pd4 and Pd6": "8 Pd at 2.73 to 2.74 Å and 4 Zn at 2.73 to 2.74 Å [cuboctahedron]", "Pd5": "8 Pd (2 at 2.71 and 6 at 2.73 Å), 2 Cu at 2.71 Å and 2 Zn at 2.74 Å [cuboctahedron]", "Cu": "12 Pd (8 at 2.71 and 4 at 2.73 Å) [cuboctahedron]", "Zn1 and Zn2": "12 Pd at 2.73 to 2.74 Å [cuboctahedron]"}, "shortest_distances_of_other_pairs_Å": {"Cu–Zn": 3.85, "Cu–Cu": 3.86, "Zn–Zn": 3.86}, "lowest_mixture_of_other_formulas": [{"formula": "Pd8Zn", "space_group": "I4/mmm", "share_of_atoms": 0.487, "formation_energy_eV_per_atom": -0.166, "structure_is_from": "OQMD"}, {"formula": "Pd2Zn", "space_group": "Pnma", "share_of_atoms": 0.362, "formation_energy_eV_per_atom": -0.48, "structure_is_from": "the Materials Project"}, {"formula": "Pd3Cu2Zn", "space_group": "P-3m1", "share_of_atoms": 0.15, "formation_energy_eV_per_atom": -0.336, "structure_is_by_analogy": true}], "energy_above_that_mixture_meV_per_atom": 37}, "notes_on_the_results": {"notes": ["No lower state came from starting with parallel or opposed spins. The first, coarse run had moments, which died in the relaxation."]}, "run_times": {"relaxation_and_ground_state": ["The learned potential PET-MAD, first guess at the structure, which DFT may not use (20 atoms): 14 s on 4 vCPUs (AMD EPYC).", "r²SCAN single point, 2 runs (20 atoms): 27 s (128 k-points, light settings) and 47 s (36 k-points, spin-polarised) on 4 vCPUs (Intel Xeon).", "r²SCAN single point, 13 runs (20 atoms): from 13 s to 48 s (both of those: 128 k-points, spin-polarised, light settings) on 16 vCPUs, summing to 5.1 min.", "r²SCAN relaxation, 3 runs (20 atoms): from 15 s (128 k-points, spin-polarised, 4 steps) to 78 s (864 k-points, 4 steps) on 16 vCPUs, summing to 2.5 min.", "r²SCAN single point with band energies (20 atoms, 144 k-points, bands at 111 k-points): 30 s on 16 vCPUs (Intel Xeon).", "Together these used 2.2 vCPU-hours."]}}